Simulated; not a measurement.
{"formula": "Na4SnTe4", "space_group": "P2_12_12_1", "property": "spin–orbit splittings at the band edges", "method": {"name": "r²SCAN with spin–orbit coupling", "program": "dft", "known_error": "In our tests on 11 semiconductors with no atom heavier than tellurium, r²SCAN's split-off energies were typically 5% under the measured ones (in Carrier and Wei, arXiv:cond-mat/0403409), while its gaps are usually too narrow, and its spin splittings have had only one test against measurement (Sakano et al., arXiv:1205.3005)."}, "notes": ["The bands, and so the gap, were made self-consistent with spin–orbit coupling, with no atom moved.", "Coordinates of k are in the reciprocal axes of the conventional cell.", "The remaining notes are on the crystal's structure and ground state.", "The gap in r²SCAN+rVV10 is typically 20 to 30% too narrow, by our tests."], "caution": "Some of these results are doubtful; see the notes after them.", "values": {"r²SCAN_gap_without_the_coupling_eV": 1.3, "r²SCAN_gap_with_the_coupling_eV": 1.19, "valence_top_at": "near k = (0.08, 0, 0)", "conduction_bottom_at": "near k = (0.04, 0, 0)", "valence_spin_splitting_meV": 24, "valence_spin_splitting_coefficient_α_eV_Å": 0.19, "conduction_spin_splitting_meV": 11, "conduction_spin_splitting_coefficient_α_eV_Å": 0.18}, "structure": {"cell": {"a": 8.535, "b": 8.765, "c": 15.194}, "sites": [["Na", "4a", 0.0179, 0.0374, 0.0839], ["Na", "4a", 0.1236, 0.6396, 0.87], ["Na", "4a", 0.1296, 0.7643, 0.6346], ["Na", "4a", 0.1688, 0.6286, 0.132], ["Sn", "4a", 0.2188, 0.9305, 0.3733], ["Te", "4a", 0.02, 0.3436, 0.2381], ["Te", "4a", 0.0165, 0.9578, 0.7905], ["Te", "4a", 0.1454, 0.161, 0.4908], ["Te", "4a", 0.1855, 0.3212, 0.968]], "relaxed_in": "r²SCAN+rVV10", "starting_structure": "a measured one from the Crystallography Open Database"}, "ground_state": {"method": "r²SCAN+rVV10", "program": "dft", "energy_above_hull_meV_per_atom": 0, "magnetic_order": "none"}, "notes_on_the_results": {"notes": ["Without the coupling, the valence edge at Γ has three levels within 118 meV. With it, the second pair of levels there lies 61 meV lower than the first, and the third 144 meV lower. The closest fit to one threefold level has a split-off energy of 79 meV. That doesn't count as a value, since without the coupling another level lies only 109 meV beyond them, and may be among those pairs.", "Without the coupling, the conduction edge isn't a threefold level that lies clear of the other bands, so it gets no split-off energy.", "Spins at the valence edge: the band's two branches lie 24 meV apart. The edge lies 0.061 Å⁻¹ from Γ, where time reversal makes them meet, and 5.4 meV higher than the band there. Near Γ they part by 2αk, with a linear coefficient α of 0.19 eV Å along [1 0 0], 0.11 along [0 1 0], and next to nothing at right angles to both. The spins point towards the point or away from it, in a radial pattern. Their component along any one axis makes up at most 89% of their squared length, with each direction of k weighted by its splitting squared. But the spin–orbit field that splits the branches keeps less to one axis than the spins do, since they follow it more fully along some axes than along others. The field's share, which is the largest α² over the sum of α² along α's three principal axes, is 74%, and counts as the overall share. Rashba's pattern makes up 0% of the spins' squared length, with the same weights.", "Spins at the conduction edge: the band's two branches lie 11 meV apart. The edge lies 0.031 Å⁻¹ from Γ, where time reversal makes them meet, and 2.1 meV lower than the band there. Near Γ they part by 2αk, with a linear coefficient α of 0.18 eV Å along [1 0 0], 0.13 along [0 1 0], and 0.07 at right angles to both. The spins point towards the point or away from it, in a radial pattern, one way where k lies along [0 1 0] and the other way where it lies across that. Their component along any one axis makes up at most 60% of their squared length, with each direction of k weighted by its splitting squared. Rashba's pattern makes up 0% of the spins' squared length, with the same weights."]}, "run_times": {"this_property": ["r²SCAN single point (36 atoms, 8 k-points): 30 s on 4 vCPUs (AMD EPYC).", "r²SCAN single point (36 atoms, 36 k-points): 21 s on 16 vCPUs (AMD EPYC).", "r²SCAN single point with band energies, 2 runs (36 atoms, 8 k-points): 13 s (bands at 4 k-points) and 29 s (bands at 28 k-points) on 16 vCPUs.", "r²SCAN+SOC single point with band energies (36 atoms, 8 k-points, with a search for the band edges over many further k-points): 8.9 min on 16 vCPUs (AMD EPYC).", "Together these used 2.7 vCPU-hours."]}}